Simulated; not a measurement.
{"formula": "KBaUS4", "space_group": "I4mm", "property": "refractive index and optical absorption", "method": {"name": "r²SCAN+rVV10 by independent particles, moved to HSE06's gap, without excitons, local fields, phonons or spin–orbit coupling", "program": "dft", "known_error": "We have no test on magnets, and in our tests on 54 other crystals with direct gaps over 1.2 eV, it missed the refractive index measured below the gap by 3% on average."}, "notes": ["In a magnet one shift for all transitions is crude, and those within an ion's own shell, which colour many such crystals, are missing. With uranium, spin–orbit coupling could lower the edge by anything from almost nothing to about 1.2 eV, and no value from this spectrum is corrected for that. If p, d or f levels of uranium form a band edge, spin–orbit coupling mixes them, which can brighten a weak or forbidden transition, though not one that parity forbids, and can shrink the spread between polarisations. r²SCAN+rVV10 misplaces the f levels of uranium, so the transitions from or to them are unreliable.", "Spin–orbit coupling, which is left out, splits a partly filled f shell, and may change the gap and this spectrum markedly.", "The onsets share the error of HSE06's gap. We have no test on such magnets, and in our tests on four magnetic dioxides of actinides HSE06 missed the measured gap by 0.3 eV on average.", "The remaining notes are on the crystal's structure and ground state.", "A partly filled 5f shell has several states in r²SCAN, and a calculation can end in one that is up to 0.1 eV per atom above the lowest, with another gap and another ranking of the magnetic orders.", "The ground state's moments on uranium are the spins alone, without the orbital moments that spin–orbit coupling brings. The real moments on uranium, and their order, may be quite different, or they may vanish.", "r²SCAN puts the filled 5f levels of uranium too high and the empty ones too low, so the real gap may be much wider than r²SCAN's.", "With spin–orbit coupling a gap in r²SCAN+rVV10 is usually too narrow, so it needn't be nearer the real one than the gap without.", "r²SCAN+rVV10 can choose the wrong magnetic order, or give one to a crystal that really has none."], "structure": {"cell": {"a": 5.174, "c": 15.697}, "sites": [["K", "2a", 0, 0, 0], ["Ba", "2a", 0, 0, 0.2833], ["U", "2a", 0, 0, 0.6393], ["S", "2a", 0, 0, 0.479], ["S", "2a", 0, 0, 0.8029], ["S", "4b", 0, 0.5, 0.1466]], "relaxed_in": "r²SCAN+rVV10", "starting_structure": "a calculated one from the Alexandria database"}, "values": {"refractive_index_at_long_wavelengths": 2.31, "electronic_permittivity": 5.35, "refractive_index_at_589_nm": 2.55, "refractive_index_at_589_nm_by_polarisation": {"across c": 2.55, "along c": 2.57}, "birefringence_at_long_wavelengths": 0.044, "birefringence_at_589_nm": 0.021, "abbe_number": null, "onset_of_direct_absorption_at_1_per_μm_eV": 2.41, "onset_above_band_gap_eV": 0.29, "onset_of_direct_absorption_at_10_per_μm_eV": 2.85, "direct_absorption_at_589_nm_per_μm": 0, "efficiency_of_an_ideal_solar_cell_0.5_μm_thick_by_direct_absorption_percent": 12.6}, "ground_state": {"method": "r²SCAN+rVV10", "program": "dft", "energy_above_hull_meV_per_atom": 38, "magnetic_order": "antiferromagnetic"}, "notes_on_the_results": {"notes": ["Every transition is moved up by 0.98 eV, which makes the least direct gap 2.12 eV, as in HSE06. That is also its band gap.", "The transition across r²SCAN+rVV10's least direct gap is forbidden or nearly so: its Kane energy 2|p|²/m is under 0.01 eV. The first transition at that point whose mean Kane energy is 1 eV or more lies 0.73 eV higher.", "Some polarisation reaches 1 per μm at 2.33 eV, and at 2.68 eV all of them do, a spread of 0.35 eV. By axis, it is first reached at 2.68 eV across c and 2.33 eV along c.", "Up to 9 eV, the mean ε₂, smoothed by 0.1 eV, has peaks of 5.6 at 3.1 eV and 7.0 at 6.0 eV.", "The mean index rises by 0.2930 from 656 to 486 nm, for an Abbe number of 5.3, which doesn't count, since the crystal absorbs at or near those wavelengths.", "Sunlight (AM1.5G) offers 12.1 mA/cm² above the band gap of 2.12 eV, of which a film 500 nm thick on a mirror, with no reflection at its front, absorbs 7.6. With only the radiative loss of a perfect absorber with that gap, a film's efficiency would be 12.6%."]}, "run_times": {"this_property": ["HSE06 single point with band energies, 2 runs (14 atoms, 3×3×3 k-mesh, bands at 5 k-points, spin-polarised): 3.7 to 8.1 min each on 16 vCPUs.", "PBEsol+U single point, 2 runs (14 atoms, 6 k-points, spin-polarised): 20 to 23 s each on 4 vCPUs (Intel Xeon).", "PBEsol+U search for the lowest filling of the orbitals (14 atoms, 6 k-points, spin-polarised, light settings): 18 s on 4 vCPUs (Intel Xeon).", "r²SCAN+rVV10 single point with independent-particle optics, 2 runs (14 atoms, 200 k-points, spin-polarised): 86 s (1 k-point for the optics, 57 empty bands) and 18 min (108 empty bands, k·p interpolation between the k-points) on 16 vCPUs (Intel Xeon).", "Together these used 8.3 vCPU-hours."]}}